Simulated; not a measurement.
{"formula": "SrCaHf2O6", "space_group": "Imm2", "property": "lattice thermal conductivity", "of": {"temperature_K": 300}, "method": {"name": "harmonic phonons by finite displacements in r²SCAN", "program": "Our DFT code for the forces and phonopy 4.13 for the interpolation, with our own scripts for the force constants and sums", "known_error": "In our tests of r²SCAN, 11 of 136 crystals with a measured structure had an imaginary mode, and in 7 crystals whose lowest mode was at 20i to 73i cm⁻¹, VASP's lay within 9 cm⁻¹ of it."}, "notes": ["Wavevectors q are in the reciprocal axes of the conventional cell. After ≡ comes the shortest equivalent one.", "The values leave out spin–orbit coupling.", "The remaining notes are on the crystal's structure and ground state.", "The gap in r²SCAN is typically 20 to 30% too narrow, by our tests."], "values": {"conductivity_W_per_m_K": null}, "structure": {"cell": {"a": 5.761, "b": 8.043, "c": 5.729}, "sites": [["Sr", "2a", 0, 0, 0], ["Ca", "2b", 0, 0.5, 0.0335], ["Hf", "4d", 0, 0.2501, 0.5109], ["O", "2a", 0, 0, 0.4262], ["O", "2b", 0, 0.5, 0.618], ["O", "8e", 0.2414, 0.303, 0.2502]], "relaxed_in": "r²SCAN", "starting_structure": "a calculated one, made by putting other elements into a structure from the Materials Project or the Crystallography Open Database and relaxing it with the learned potential PET-OMat"}, "ground_state": {"method": "r²SCAN", "program": "our DFT code", "energy_above_hull_meV_per_atom": 20, "magnetic_order": "none"}, "notes_on_the_results": {"notes": ["No conductivity was calculated, since the Boltzmann equation needs every phonon to be real.", "There are imaginary modes at 2 of the 5 wavevectors that were calculated. The lowest calculated mode is 97i cm⁻¹ at the zone-boundary point q = (0, 0, 1) ≡ (0, 1, 0). It has 57% of its kinetic energy on O, 32% on Ca and 10% on Sr. So the crystal would distort at 0 K, unless zero-point motion prevents it. Heat can make such a structure stable, which harmonic phonons can't show."]}, "run_times": {"this_property": ["Our DFT code, r²SCAN single point, 78 runs: from 12 s (10 atoms, 4×4×4 k-mesh) to 48 s (20 atoms, 32 k-points) on 4 vCPUs, summing to 34 min.", "Our DFT code, r²SCAN DFPT permittivity and Born charges with their ground state (10 atoms, 4×4×4 k-mesh, further k-points of its own for the field's response): 35 s on 4 vCPUs (AMD EPYC).", "phonopy, phonon spectrum and thermal properties from given force constants (10 atoms): 6 s on 4 vCPUs (AMD EPYC).", "phonopy, phonon density of states from given force constants (10 atoms): 4 s on 4 vCPUs (AMD EPYC).", "Together these used 2.3 vCPU-hours."]}}